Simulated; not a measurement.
{"film": "amorphous Ga–Zn oxide (Ga:Zn = 5:1)", "defect": "one added F", "method": "Plane-wave PAW DFT in our DFT code, at the one k-point (¼, ¼, ¼) and at the film's own fixed lattice. r²SCAN found the structures, with the middle of a smooth cutoff at 330 eV in the searches and then at 540 eV. HSE06, DD-PBE0 and HISS are single points at those structures, at 510 eV. DD-PBE0 has 1/ε∞ = 0.309 of exact exchange, by the film's calculated ε∞, and HISS is a double range-separated hybrid. An even number of electrons was relaxed without spin, and then tested for a lower magnetic state in r²SCAN, but not in the hybrids. \"HSE06, relaxed\" is no single point, but has each structure converged again in HSE06. At each charge DFT relaxed starting structures about the site. Where a first round of those gave a form of the wanted sort, with an even number of electrons, a learned potential proposed more. The lowest form of that sort was taken, which needn't be the lowest in the cell. Where hops were searched, it then settled, step by step, into any lower minimum that it reaches with its charge kept, either over less than 0.2 eV or, if that minimum is no hop away, by a way no higher than its lowest hop. The film wasn't annealed about it. Only the ion F⁻ was searched, between the film's atoms or in the place of an O that it pushes out. The first starts lay within about 3.5 Å of the chosen O, and were followed wherever they relaxed to. A formation energy has the Fermi level at the same method's conduction edge, counts F from ½F₂ at rest, and has Kumagai and Oba's correction for a charge's images. A site that has no such form, as one that traps nothing, has no value. Two sites that lead to one form count once. Each quantity is over the sites that have it in all the methods shown, if there are at least four, and a method that lacks over a fifth of its sites isn't shown. Any groups are by the metals about the defect's anion, or for a level or a filling about the O that was taken out.", "film's_making": "The film is modelled by 8 cubic, periodic and stoichiometric cells of 174 atoms, with no surface and no hydrogen of their own. A learned potential cooled each from a melt, at 10 K/ps from 1,900 to 700 K, at no pressure. r²SCAN relaxed the cells to zero pressure, though a cube keeps a shear stress of about 1 GPa, and aged them: it put a vacancy (neutral, and +2) or a proton at each O, or a hydride beside each metal atom, relaxed, undid that and relaxed again, and kept any form that was over 0.04 eV lower with no O–O or metal–metal bond. A wider search can still find lower ones. A sputtered or ALD film isn't made so, and its structure may differ.", "known_errors": {"levels": "At 30 sites of ten such defects in three compositions, r²SCAN's search was repeated with up to twice the starts and other random shakes. Of their 55 forms, 51 kept their energy within 0.05 eV. The other four differed by 0.3 to 0.5 eV (20 to 35% of r²SCAN's mean gap), two each way, so a search can miss a lower form. In cells four times as large, relaxed again in r²SCAN at the lower cutoff and with no new search, 55 formation energies moved by 0.13 eV, and 39 levels by 0.12 (root mean squares; both about 9% of that gap). Those of charged added O, of two holes and of two trapped electrons moved by up to 0.5. At the same structures, 16 r²SCAN levels differed in VASP by 0.04 eV, and 47 formation energies by 0.08 (root mean squares; 3 and 6% of that gap)."}, "lab_check": {"levels": "No energy or level of this defect in an amorphous film was compared with a measurement, so those and their trends with composition are unchecked. In crystals, the enthalpies of making ZnF₂ and GaF₃ from their metals' oxides and F₂, with O₂ given off, were compared with measured ones, at 298 K and with r²SCAN's harmonic modes. HSE06's were 2.5% off (0.05 eV for each F; a root mean square), within our bar of 0.2 eV, r²SCAN's and DD-PBE0's 3%, and HISS's 6%. HSE06's gap of amorphous InGaZnO₄ is 21% under measured ones, and DD-PBE0's and HISS's are 8 to 9% over."}, "density_g/cm³": 5.2, "sites": "16 in 8 cells, each an O that was chosen at random, apart from its cell's others", "of_which_had_their_hops_searched,_and_so_could_settle_lower": 16, "mean_gap_eV": {"r²SCAN": 2.2, "HSE06": 3.41, "DD-PBE0": 4.72, "HISS": 4.39, "HSE06, relaxed": 3.44}, "the formation energy at charge −1, in eV": {"sites": 14, "mean": {"r²SCAN": -3.61, "HSE06": -3.62, "DD-PBE0": -4.23, "HISS": -4.23, "HSE06, relaxed": -3.64}, "standard_deviation": {"r²SCAN": 0.18, "HSE06": 0.17, "DD-PBE0": 0.17, "HISS": 0.18, "HSE06, relaxed": 0.18}, "least": {"r²SCAN": -3.89, "HSE06": -3.92, "DD-PBE0": -4.55, "HISS": -4.56, "HSE06, relaxed": -3.94}, "most": {"r²SCAN": -3.36, "HSE06": -3.38, "DD-PBE0": -3.96, "HISS": -3.91, "HSE06, relaxed": -3.39}}}